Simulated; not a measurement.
{"formula": "SrInBi", "space_group": "P3m1", "property": "effective masses", "method": {"name": "r²SCAN+rVV10 without spin–orbit coupling or phonons, as the bare bands' conductivity masses, averaged over each edge's carriers at 300 K", "program": "The DFT code and BoltzTraP2 26.3.1", "known_error": "In our tests on two lead chalcogenides, of whose gaps spin–orbit coupling takes much, masses without it were about four times the measured ones or more."}, "notes": ["A carrier's mass is the harmonic mean over directions.", "The distance to the next band is the least at one k-point, among the states within 0.1 eV of the edge.", "Coordinates of k are in the reciprocal axes of the conventional cell.", "The remaining notes are on the crystal's structure and ground state.", "Without spin–orbit coupling, the gap in r²SCAN+rVV10 of a compound of Pb, Bi or Po can be far wider than the real one, as it is in PbTe and Bi₂Te₃.", "With spin–orbit coupling a gap in r²SCAN+rVV10 is usually too narrow, so it needn't be nearer the real one than the gap without."], "caution": "Some of these results are doubtful; see the notes after them.", "values": {"electron_mass_mₑ": 0.26, "electron_masses_by_direction_mₑ": {"in the ab plane": 0.23, "along c": 0.35}, "electron_density_of_states_mass_mₑ": 1.0, "effective_density_of_conduction_states_at_300_K_per_cm3": 2.6e+19, "conduction_bottom_at": "near k = (0.36, 0, 0.16)", "distance_to_the_next_conduction_band_eV": 0.77, "hole_mass_mₑ": 0.2, "hole_masses_by_direction_mₑ": {"in the ab plane": 0.17, "along c": 0.36}, "hole_density_of_states_mass_mₑ": 1.2, "effective_density_of_valence_states_at_300_K_per_cm3": 3.3e+19, "valence_top_at": "near k = (0.11, 0, 0.39)", "distance_to_the_next_valence_band_eV": 1.03}, "structure": {"cell": {"a": 4.722, "c": 5.347}, "sites": [["Sr", "1a", 0, 0, 0], ["In", "1b", "1/3", "2/3", 0.3737], ["Bi", "1c", "2/3", "1/3", 0.6214]], "relaxed_in": "r²SCAN+rVV10", "starting_structure": "a calculated one from the Alexandria database"}, "ground_state": {"method": "r²SCAN+rVV10", "program": "dft", "energy_above_hull_meV_per_atom": 89, "magnetic_order": "none"}, "notes_on_the_results": {"notes": ["Spin–orbit coupling, which is left out, takes much of HSE06's gap, so the real masses may be far from these, and even several times lighter.", "With spin–orbit coupling HSE06 leaves little or no gap, so the real crystal may be a semimetal without these band edges.", "The remaining notes are on the crystal's structure and ground state.", "Another structure of this formula, one from Alexandria in space group Pnma, lies 73 meV per atom below the crystal."]}, "run_times": {"this_property": ["r²SCAN+rVV10 single point with band energies, 7 runs (3 atoms, 288 k-points): from 4 s (bands at 2 k-points) to 9 s (bands at 320 k-points) on 4 vCPUs (AMD EPYC), summing to 51 s.", "BoltzTraP2, band interpolation and Boltzmann transport (3 atoms, 2 bands, 781 irreducible k-points): 43 s on 4 vCPUs (AMD EPYC).", "Together these used 6.3 vCPU-minutes."]}}